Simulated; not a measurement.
{"formula": "Y6CS5", "space_group": "C2/m", "property": "electric field gradients and quadrupole couplings", "method": {"name": "r²SCAN", "program": "dft", "known_error": "In our tests on 74 crystals, 83 quadrupole couplings of various elements lay typically 10% from the measured ones, and within 25% four times in five, though small ones can be far off."}, "notes": ["The gradients are for atoms at rest. Vzz is the tensor's principal value of largest size. A coupling is the size of eQVzz/h, for the isotope's tabulated quadrupole moment Q (Stone, IAEA, INDC(NDS)-0833, 2021). A site's number counts its element's sites in the structure's order."], "caution": "Some of these results are doubtful; see the notes after them.", "values": {"sites": {"Y1": {"Vzz_1e21_V_per_m2": -3.52, "asymmetry": 0.13}, "Y2": {"Vzz_1e21_V_per_m2": -3.67, "asymmetry": 0.06}, "C": {"Vzz_1e21_V_per_m2": 0.03}, "S1": {"Vzz_1e21_V_per_m2": 1.96, "asymmetry": 0.58, "Vzz_axis": "towards a neighbouring Y", "isotope": "33S", "quadrupole_coupling_size_MHz": 3.29, "highest_NQR_line_MHz": 1.74}, "S2": {"Vzz_1e21_V_per_m2": -0.43, "asymmetry": 0.05, "Vzz_axis": "at 51° to its shortest bond (to Y)", "isotope": "33S", "quadrupole_coupling_size_MHz": 0.722, "highest_NQR_line_MHz": 0.361}, "S3": {"Vzz_1e21_V_per_m2": -1.06, "asymmetry": 0.24, "Vzz_axis": "at 17° to its shortest bond (to Y)", "isotope": "33S", "quadrupole_coupling_size_MHz": 1.78, "highest_NQR_line_MHz": 0.899}}}, "structure": {"cell": {"a": 6.702, "b": 11.601, "c": 6.713, "beta": 109.45}, "sites": [["Y", "4i", 0.2293, 0, 0.7688], ["Y", "8j", 0.23, 0.1536, 0.2297], ["C", "2a", 0, 0, 0], ["S", "2d", 0, 0.5, 0.5], ["S", "4g", 0, 0.3337, 0], ["S", "4h", 0, 0.1718, 0.5]], "relaxed_in": "r²SCAN", "starting_structure": "a calculated one from the Alexandria database"}, "ground_state": {"method": "r²SCAN", "program": "dft", "energy_above_hull_meV_per_atom": 0, "magnetic_order": "none"}, "notes_on_the_results": {"notes": ["By Löwdin's projections, S1's p orbital along the axis of Vzz holds 1.59 electrons, and the two across it 1.60 each on average; S2's p orbital along the axis of Vzz holds 1.59 electrons, and the two across it 1.57 each on average; S3's p orbital along the axis of Vzz holds 1.60 electrons, and the two across it 1.59 each on average. These counts move charge from anions to cations, so they compare only between sites with like neighbours, and to about 0.03 electron. In our tests an imbalance of under 0.2 electron followed the gradient poorly.", "At Y1, Y2 and C, a coarser mesh of k-points may change the gradient by up to a quarter, or by 0.04 × 10²¹ V/m² where it is small.", "At C the asymmetry comes out as 0.40. Only Vzz is given as a value, and it shows only that the gradient is near zero, since in a metal so small a one may be mostly the k-mesh's noise."]}, "run_times": {"this_property": ["r²SCAN single point with electric field gradients, 2 runs (12 atoms): 12 s (448 k-points) and 13 s (768 k-points) on 16 vCPUs (AMD EPYC).", "r²SCAN single point (12 atoms, 448 k-points): 14 s on 16 vCPUs (AMD EPYC).", "Together these used 10 vCPU-minutes."]}}